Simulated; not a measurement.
{"material": "monolayer α-In₂Se₃ (tetrahedral In down) on 1T-TaSe₂", "family": "contacts to monolayer semiconductors", "design": {"channel": "tetra-down-In2Se3", "contact": "1T-TaSe2", "face": null}, "system": "monolayer α-In₂Se₃ (tetrahedral In down) on 1T-TaSe₂", "channel": "α-In₂Se₃ (tetrahedral In down)", "contact": "1T-TaSe₂", "contact_structure": "1T", "contact_face": "(0001)", "method": "One unstrained sheet on a slab of the contact, relaxed in r²SCAN+rVV10 by our DFT code, with 0.1 eV of Gaussian smearing, from a structure that the learned potential PET-MAD had chosen and relaxed. The free sheet's HSE06 band edges, with spin–orbit shifts from r²SCAN in VASP, are placed by the electrostatic potential at the sheet's innermost atoms. The values are the cells' weighted mean.", "check_against_measurements": {"summary": "Against published spectra of 18 monolayers on clean conductors (such as those of Bruix et al.), hole barriers were 0.20 eV off (root mean square, and 0.64 at worst), and the change from one channel to another 0.13 eV off, while three monolayer transistors' electron barriers (Xing et al. and Liu et al.) were 0.16 to 0.63 eV under the calculated ones. The change from one contact to another is much less sure: in those spectra it was 0.23 eV off, no better than predicting no change (0.20), and in devices, mostly of thicker flakes that were calculated as one sheet, it was 0.34 eV off against 0.42, a gain that rests on one laboratory's series, with only 5 of 14 large calculated changes measured at half their size or more. One more measured contact gave no result, as its relaxation didn't settle. A later comparison, with one spectrum each of MoSSe, WSSe, PtTe₂, phosphorene, arsenene and PbI₂ (such as that of Sakano et al.), was worse: their hole barriers were 0.38 eV off (0.73 for phosphorene), and a change of channel 0.41 eV, against 0.73 for predicting none. Beyond those, only the dichalcogenides of Mo and W, PtSe₂, InSe and GaSe were compared. The other properties, the metallic compounds and most of the other contacts weren't.", "properties": {"electron barrier": {"bar": "missed, with an error of 0.23 eV in a change of contact in spectra, against 0.20 for predicting no change, though it met the bar in devices and, over all the spectra, for a change of channel", "least_change_taken_as_resolved": "0.45 eV"}, "hole barrier": {"bar": "missed, with an error of 0.23 eV in a change of contact in spectra, against 0.20 for predicting no change, though it met the bar in devices and, over all the spectra, for a change of channel", "least_change_taken_as_resolved": "0.45 eV"}}, "failed": {"a barrier's change between two contacts, against spectra": "an error in a change of 0.23 eV, against a bar of 0.40 and 0.20 for predicting no change, though it beat that against devices"}}, "limits": "This is an ideal, clean and static contact to an undoped sheet, unlike a metal that is evaporated straight onto one. The free sheet's edges are moved rigidly, which leaves out the contact's screening of the gap and the mixing of their states. Barriers read from transistors can be far lower. Only pure Fe, Co and Ni have spin, and no charge density wave is looked for, though a contact's free top layer can relax into one. The sheet can shift one thin slab's work function by up to about 0.3 eV.", "notes": ["its edges are moved with the potential at its middle, so once carriers enter a band that lies on one side, the barriers can be off by about 0.3 eV"], "definitions": "The electron barrier is the sheet's conduction edge less the Fermi level, and the hole barrier the Fermi level less its valence edge. The spacing is between the two facing planes of atoms. The work of separation parts the two without letting either relax.", "free_sheet": {"structure": "α", "lattice_A": [4.028, 4.028], "ionisation_energy_eV": 5.498, "electron_affinity_eV": 3.96}, "values": {"electron_barrier_eV": 0.79, "hole_barrier_eV": 0.748, "work_function_of_slab_underside_eV": 4.832, "vacuum_level_change_on_adding_sheet_eV": 1.288, "rigid_work_of_separation_J_per_m2": 0.246, "spacing_between_outer_planes_A": 3.411}, "cells": [{"contact_thickness": "2 layers", "contact_strains": [0.0006, 0.0006], "area_A2": 42.15, "weight": 1, "values": {"electron_barrier_eV": 0.79, "hole_barrier_eV": 0.748, "work_function_of_slab_underside_eV": 4.832, "vacuum_level_change_on_adding_sheet_eV": 1.288, "rigid_work_of_separation_J_per_m2": 0.246, "spacing_between_outer_planes_A": 3.411}, "largest_force_eV_per_A": 0.01, "structure_from_learned_potential": {"cell_A": [[0.0, 6.976, 0.0], [-6.042, -3.488, 0.0], [0.0, 0.0, 33.859]], "symbols": ["Se", "In", "Se", "In", "Se", "Se", "In", "Se", "In", "Se", "Se", "In", "Se", "In", "Se", "Se", "Se", "Se", "Se", "Ta", "Ta", "Ta", "Ta", "Se", "Se", "Se", "Se", "Se", "Se", "Se", "Se", "Ta", "Ta", "Ta", "Ta", "Se", "Se", "Se", "Se"], "positions_A": [[-4.78, -0.255, 20.119], [-4.788, 2.077, 21.336], [-4.779, 2.082, 23.848], [-2.767, 0.918, 25.548], [-4.779, -0.249, 26.854], [-0.779, -0.255, 20.13], [-0.768, 2.08, 21.34], [-0.753, 2.082, 23.851], [1.262, 0.911, 25.552], [-0.751, -0.25, 26.852], [-2.775, 3.252, 20.107], [-2.783, 5.559, 21.369], [-2.768, 5.567, 23.876], [-0.75, 4.398, 25.55], [-2.764, 3.237, 26.859], [0.001, 3.494, 16.677], [-3.018, 1.742, 16.682], [0.013, 0.006, 16.668], [-3.015, -1.738, 16.688], [-1.008, 1.749, 15.05], [-4.027, 0.002, 15.049], [-1.008, 5.238, 15.05], [-4.02, 3.493, 15.049], [-5.03, -1.744, 13.422], [-2.009, 0.001, 13.421], [-5.029, 1.745, 13.423], [-2.007, 3.489, 13.42], [0.0, 3.488, 10.259], [-3.021, 1.744, 10.259], [0.0, 0.0, 10.259], [-3.021, -1.744, 10.259], [-1.007, 1.744, 8.631], [-4.028, 0.0, 8.631], [-1.007, 5.232, 8.631], [-4.028, 3.488, 8.631], [-5.035, -1.744, 7.0], [-2.014, 0.0, 7.0], [-5.035, 1.744, 7.0], [-2.014, 3.488, 7.0]]}, "structure_after_dft": {"cell_A": [[0.0, 6.976, 0.0], [-6.042, -3.488, 0.0], [0.0, 0.0, 33.859]], "symbols": ["Se", "In", "Se", "In", "Se", "Se", "In", "Se", "In", "Se", "Se", "In", "Se", "In", "Se", "Se", "Se", "Se", "Se", "Ta", "Ta", "Ta", "Ta", "Se", "Se", "Se", "Se", "Se", "Se", "Se", "Se", "Ta", "Ta", "Ta", "Ta", "Se", "Se", "Se", "Se"], "positions_A": [[-4.774, -0.254, 20.052], [-4.78, 2.074, 21.29], [-4.783, 2.078, 23.799], [-2.772, 0.918, 25.485], [-4.785, -0.246, 26.799], [-0.771, -0.256, 20.071], [-0.76, 2.082, 21.288], [-0.757, 2.08, 23.798], [1.258, 0.915, 25.487], [-0.756, -0.247, 26.795], [-2.772, 3.248, 20.044], [-2.777, 5.558, 21.311], [-2.773, 5.563, 23.816], [-0.757, 4.401, 25.486], [-2.77, 3.239, 26.801], [-0.003, 3.495, 16.643], [-3.019, 1.741, 16.649], [0.013, 0.007, 16.63], [-3.017, -1.737, 16.656], [-1.007, 1.75, 15.008], [-4.026, -0.0, 15.01], [-1.008, 5.238, 15.008], [-4.011, 3.493, 15.008], [-5.031, -1.742, 13.379], [-2.013, 0.005, 13.377], [-5.031, 1.749, 13.382], [-2.007, 3.493, 13.373], [0.0, 3.488, 10.378], [-3.021, 1.744, 10.378], [0.0, 0.0, 10.378], [-3.021, -1.744, 10.378], [-1.007, 1.744, 8.749], [-4.028, 0.0, 8.749], [-1.007, 5.232, 8.749], [-4.028, 3.488, 8.749], [-5.035, -1.744, 7.112], [-2.014, 0.0, 7.112], [-5.035, 1.744, 7.112], [-2.014, 3.488, 7.112]]}}], "notes_on_the_results": {"notes": ["the sheet is polar, so its ionisation energy and affinity are those of the side that faces the contact; on the free sheet's far side the vacuum level differs from that side's by +1.36 eV, in r²SCAN"]}, "run_times": ["starting structure from the learned potential PET-MAD (39 atoms): 25 s on 16 vCPUs (AMD EPYC).", "r²SCAN+rVV10 relaxation in our DFT code (39 atoms): 453 s on 16 vCPUs (Intel Xeon).", "r²SCAN+rVV10 single point in our DFT code (39 atoms): 157 s on 16 vCPUs (AMD EPYC).", "r²SCAN+rVV10 single points on the whole and its two parts in our DFT code (39 atoms): 167 s on 16 vCPUs (Intel Xeon)."]}